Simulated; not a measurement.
{"formula": "Mn3Co8Si5", "space_group": "Pm-3m", "property": "electric field gradients and quadrupole couplings", "method": {"name": "r²SCAN", "program": "dft", "known_error": "In our tests on 74 crystals, none a known magnet or with a U, 83 quadrupole couplings lay typically 10% from the measured ones, but small ones can be far off, and in four salts with nearly degenerate d orbitals Fe's Mössbauer splittings were mostly 1.6 to 3 times too large."}, "notes": ["The gradients are for atoms at rest. Vzz is the tensor's principal value of largest size. A coupling is the size of eQVzz/h, for the isotope's tabulated quadrupole moment Q (Stone, IAEA, INDC(NDS)-0833, 2021). A site's number counts its element's sites in the structure's order.", "The gradients are those of the magnetic state, whose order, uneven filling of the orbitals or slight distortion can give a site a gradient or an asymmetry that the structure's symmetry forbids. Where it makes a site's atoms differ, the largest is given. An NQR line leaves out the hyperfine field of that order, which would split it.", "The remaining notes are on the crystal's structure and ground state.", "r²SCAN puts the magnetic metals Cr, Fe and Co too low in energy beside many of their compounds, so one that has been made can seem unstable, most of all where that element is among its competing phases.", "r²SCAN can give a metal moments that are too large, or that the real one lacks, and can choose the wrong order."], "values": {"sites": {"Mn": {"Vzz_1e21_V_per_m2": 0.63, "asymmetry": 0.0, "isotope": "55Mn", "quadrupole_coupling_size_MHz": 4.99, "highest_NQR_line_MHz": 1.5}, "Co": {"Vzz_1e21_V_per_m2": 1.64, "asymmetry": 0.0, "Vzz_axis": "along ⟨111⟩ (towards a neighbouring Si)", "isotope": "59Co", "quadrupole_coupling_size_MHz": 16.7, "highest_NQR_line_MHz": 3.57}, "Si1": {"Vzz_1e21_V_per_m2": 0.0}, "Si2": {"Vzz_1e21_V_per_m2": 0.0}, "Si3": {"Vzz_1e21_V_per_m2": 2.31, "asymmetry": 0.0}}}, "structure": {"cell": {"a": 5.571}, "sites": [["Mn", "3c", 0, 0.5, 0.5], ["Co", "8g", 0.2446, 0.2446, 0.2446], ["Si", "1a", 0, 0, 0], ["Si", "1b", 0.5, 0.5, 0.5], ["Si", "3d", 0.5, 0, 0]], "relaxed_in": "r²SCAN", "starting_structure": "a calculated one, made by putting other elements into a structure from the Materials Project or the Crystallography Open Database and relaxing it with the learned potential PET-OMat"}, "ground_state": {"method": "r²SCAN", "program": "dft", "energy_above_hull_meV_per_atom": 5, "magnetic_order": "ferromagnetic"}, "notes_on_the_results": {"notes": ["Among the atoms of Co, Vzz lies along 4 different directions.", "By Löwdin's projections, Co's d orbitals hold 7.99 electrons, and dxy + dx²−y² − (dxz + dyz)/2 − dz² is +0.02, with z along the axis of Vzz. These counts move charge from anions to cations, so they compare only between sites with like neighbours, and to about 0.03 electron. A positive imbalance makes Vzz more positive, but uneven p orbitals, which aren't counted, often outweigh it.", "At Mn and Si3, a coarser mesh of k-points may change the gradient by up to a quarter, or by 0.04 × 10²¹ V/m² where it is small."]}, "run_times": {"this_property": ["r²SCAN single point with electric field gradients (16 atoms, 1,024 k-points, spin-polarised): 15 s on 16 vCPUs (AMD EPYC).", "r²SCAN single point with electric field gradients (16 atoms, 500 k-points, spin-polarised): 34 s on 4 vCPUs (AMD EPYC).", "r²SCAN single point (16 atoms, 500 k-points, spin-polarised): 34 s on 4 vCPUs (AMD EPYC).", "Together these used 8.5 vCPU-minutes."]}}